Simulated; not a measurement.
{"formula": "CsAlO2", "space_group": "Fd-3m", "property": "phonon spectrum", "method": {"name": "harmonic phonons by finite displacements in r²SCAN", "program": "The DFT code for the forces and phonopy 4.13 for the interpolation, with our own scripts for the force constants and sums", "known_error": "In our tests of r²SCAN on insulators without moments, the highest optical frequency at Γ, without any longitudinal shift, was typically 1.3% from the measured one (91 crystals) and the entropy at 298 K 1.2% (62), with nine in ten within about 6 and 4%, but one soft polar mode was 30% too low."}, "notes": ["The force constants are from frozen waves at 8 distinct wavevectors, on a superlattice that is at least 22 Å across.", "The LO–TO splitting is from Born charges and ε∞ found by perturbation theory with r²SCAN.", "The optical frequencies at Γ are without the shift of the longitudinal modes.", "The sums over the modes are given whether or not the crystal survives to each temperature, and leave out anharmonicity and thermal expansion.", "An instability between the calculated wavevectors could be missed, as could a weak one to a uniform strain.", "The Debye temperature is that of a Debye spectrum with the same mean frequency, and can lie far from the usual one, which rests on the sound waves.", "The dispersion's lines are in the reciprocal axes of the conventional cell, and run from Γ up to the wave that doubles the primitive cell. A point with * is interpolated, which is least sure for the lowest branches, and can make a real mode imaginary. At ζ = 0 the longitudinal modes have their shift for that direction.", "The remaining notes are on the crystal's structure and ground state.", "The gap in r²SCAN is typically 20 to 30% too narrow, by our tests."], "structure": {"origin_choice": 2, "cell": {"a": 8.126}, "sites": [["Cs", "8a", 0.125, 0.125, 0.125], ["Al", "8b", 0.375, 0.375, 0.375], ["O", "16d", 0.5, 0.5, 0.5]], "relaxed_in": "r²SCAN", "starting_structure": "a measured one from the Crystallography Open Database"}, "values": {"has_imaginary_modes": false, "highest_frequency_cm-1": 930, "optical_frequencies_at_gamma_cm-1": [71, 71, 71, 89, 89, 89, 101, 101, 101, 314, 314, 391, 391, 391, 568, 568, 568, 855, 855, 855, 902], "highest_longitudinal_frequency_at_gamma_cm-1": 924, "frequencies_at_zone_boundary_cm-1": {"X": [23, 23, 76, 76, 82, 82, 105, 105, 234, 234, 254, 254, 286, 286, 320, 320, 471, 471, 577, 577, 854, 854, 929, 929], "L": [43, 43, 56, 69, 69, 71, 109, 109, 109, 246, 246, 256, 256, 291, 367, 370, 370, 552, 574, 574, 855, 855, 916, 929]}, "dispersion_cm-1": {"(ζ, 0, 0)": {"ζ = 0": [0, 0, 0, 71, 71, 71, 89, 89, 101, 101, 101, 135, 314, 314, 391, 391, 455, 568, 568, 568, 855, 855, 902, 924], "ζ = 1/4*": [33, 33, 49, 73, 73, 96, 99, 101, 101, 112, 112, 151, 309, 312, 385, 385, 455, 558, 569, 569, 855, 855, 906, 925], "ζ = 1/2": [42, 42, 67, 67, 71, 95, 106, 106, 143, 168, 168, 196, 294, 308, 366, 366, 456, 532, 573, 573, 855, 855, 915, 927], "ζ = 3/4*": [32, 32, 73, 73, 78, 88, 106, 106, 192, 224, 224, 249, 269, 303, 339, 339, 459, 498, 577, 577, 854, 854, 924, 929], "ζ = 1": [23, 23, 76, 76, 82, 82, 105, 105, 234, 234, 254, 254, 286, 286, 320, 320, 471, 471, 577, 577, 854, 854, 929, 929]}, "(ζ, ζ, 0)": {"ζ = 0": [0, 0, 0, 71, 71, 71, 89, 89, 101, 101, 101, 135, 314, 314, 391, 391, 455, 568, 568, 568, 855, 855, 902, 924], "ζ = 1/4*": [26, 42, 62, 79, 93, 96, 97, 105, 105, 118, 120, 185, 304, 308, 380, 385, 441, 550, 570, 578, 855, 855, 909, 924], "ζ = 1/2": [30, 38, 65, 80, 92, 102, 110, 155, 155, 167, 179, 260, 282, 295, 360, 366, 417, 512, 573, 594, 855, 855, 922, 924], "ζ = 3/4*": [25, 35, 74, 77, 85, 105, 110, 160, 204, 207, 218, 245, 275, 311, 339, 345, 436, 480, 576, 592, 854, 855, 926, 929], "ζ = 1": [23, 23, 76, 76, 82, 82, 105, 105, 234, 234, 254, 254, 286, 286, 320, 320, 471, 471, 577, 577, 854, 854, 929, 929]}, "(ζ, ζ, ζ)": {"ζ = 0": [0, 0, 0, 71, 71, 71, 89, 89, 101, 101, 101, 135, 314, 314, 391, 391, 455, 568, 568, 568, 855, 855, 902, 924], "ζ = 1/8*": [22, 22, 51, 71, 80, 80, 98, 101, 101, 105, 105, 153, 311, 311, 388, 388, 447, 566, 569, 569, 855, 855, 905, 924], "ζ = 1/4": [33, 33, 63, 71, 77, 77, 103, 106, 106, 155, 155, 201, 302, 302, 381, 381, 425, 559, 571, 571, 855, 855, 911, 925], "ζ = 3/8*": [40, 40, 58, 71, 72, 72, 108, 108, 108, 207, 207, 258, 283, 283, 373, 373, 392, 554, 573, 573, 855, 855, 915, 927], "ζ = 1/2": [43, 43, 56, 69, 69, 71, 109, 109, 109, 246, 246, 256, 256, 291, 367, 370, 370, 552, 574, 574, 855, 855, 916, 929]}}, "density_of_states": {"bin_width_cm-1": 50, "percent_of_modes": [8, 14, 14, 5, 6, 9, 5, 6, 3, 2, 2, 9, 0, 0, 0, 0, 0, 8, 8]}, "mean_frequency_cm-1": 349, "mean_frequency_by_element_cm-1": {"Cs": 76, "Al": 488, "O": 417}, "debye_temperature_of_the_mean_frequency_K": 670, "widest_gap_cm-1": 258, "branch_groups": [{"branches": 14, "range_cm-1": [0, 314], "kinetic_energy_percent": {"O": 48, "Cs": 43}}, {"branches": 6, "range_cm-1": [320, 596], "kinetic_energy_percent": {"Al": 66, "O": 34}}, {"branches": 2, "range_cm-1": [854, 855], "kinetic_energy_percent": {"O": 76, "Al": 24}}, {"branches": 2, "range_cm-1": [902, 930], "kinetic_energy_percent": {"O": 83, "Al": 17}}], "zero_point_energy_meV_per_atom": 64.9, "vibrational_free_energy_meV_per_atom": {"50 K": 64, "100 K": 61, "200 K": 45, "298 K": 22, "600 K": -84, "1000 K": -280}, "vibrational_entropy_J_per_K_mol_atoms": {"50 K": 4.1, "100 K": 9.8, "200 K": 19.0, "298 K": 26.0, "600 K": 40.8, "1000 K": 52.9}, "isochoric_heat_capacity_J_per_K_mol_atoms": {"50 K": 6.1, "100 K": 10.7, "200 K": 16.0, "298 K": 19.0, "600 K": 22.8, "1000 K": 24.1}, "isochoric_specific_heat_at_298_K_J_per_g_K": 0.397, "mean_on_site_force_constant_N_per_m": {"Cs": 55, "Al": 452, "O": 250}, "rms_displacement_along_one_axis_at_298_K_Å": {"Cs": 0.136, "Al": 0.073, "O": 0.125}, "rms_displacement_along_one_axis_at_0_K_Å": {"Cs": 0.046, "Al": 0.043, "O": 0.068}}, "ground_state": {"method": "r²SCAN", "program": "dft", "energy_above_hull_meV_per_atom": 0, "magnetic_order": "none"}, "notes_on_the_results": {"notes": ["The zone's boundary is listed only where a wave doubles the cell. The softest mode there has 88% of its kinetic energy on Cs, and moves the atoms mostly across the wavevector. Cs moves furthest."]}, "run_times": {"this_property": ["r²SCAN single point, 31 runs: from 6 s (8 atoms, 4×4×4 k-mesh) to 33 s (32 atoms, 16 k-points) on 4 vCPUs (AMD EPYC), summing to 11 min.", "r²SCAN DFPT permittivity and Born charges with their ground state (8 atoms, 4×4×4 k-mesh, further k-points of its own for the field's response): 6 s on 4 vCPUs (AMD EPYC).", "phonopy, phonon spectrum and thermal properties from given force constants (8 atoms): 2 s on 4 vCPUs (Intel Xeon).", "phonopy, phonon density of states from given force constants (8 atoms): 2 s on 4 vCPUs (Intel Xeon).", "phonopy, phonon dispersion from given force constants (8 atoms): 2 s on 4 vCPUs (Intel Xeon).", "Together these used 45 vCPU-minutes."]}}